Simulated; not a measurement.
{"formula": "MnCuGaAl", "space_group": "Pmmm", "property": "orbital make-up of the electronic states", "method": {"name": "r²SCAN, with Löwdin's projections of the states", "program": "our DFT code", "known_error": "In our tests on 61 crystals, our DFT code and VASP agreed within 0.05 eV on a centre and 1 point on a share nine times in ten, but another choice of orbitals often changes a share by 10 to 60% of itself, and typically moves a centre by 0.1 eV, or by 0.3 for an early metal's d and 0.7 for a metal's p."}, "notes": ["Our DFT code projects the states on free atoms' orbitals, made orthogonal by Löwdin's method, and our own script averages over energy, so counts and shares are approximate.", "A shell's centre is the mean energy of the middle 80% of its filled states, over all its element's atoms, and its marks are the means around their 10% and 90% points. Its count includes its share of the bonds, so a formally empty shell has one too.", "Energies are from the Fermi level, and states are counted down to −12 eV, or −17 for Ga 4s, Ga 4p and Al 3p. A shell may have gaps between its marks, so its centre is a mean and needn't be a level. Weight in a distant band can pull a mark far out, and the centre too.", "Densities of states are of both spins, and are converged to about 5%, except beside narrow peaks and in dips. Those at the Fermi level are averaged over about 0.1 eV, so beside a steep edge they take in its tail.", "The rest of the states lies in shells that aren't named, such as most elements' outer s, or in no orbital, as between the atoms. Most metals' empty p shells aren't projected on, so their neighbours' counts and shares take in part of that weight.", "The remaining notes are on the crystal's structure and ground state.", "r²SCAN can give a metal moments that are too large, or that the real one lacks, and can choose the wrong order."], "structure": {"cell": {"a": 3.605, "b": 3.818, "c": 3.885}, "sites": [["Mn", "1a", 0, 0, 0], ["Cu", "1g", 0, 0.5, 0.5], ["Ga", "1f", 0.5, 0.5, 0], ["Al", "1d", 0.5, 0, 0.5]], "relaxed_in": "r²SCAN", "starting_structure": "a calculated one from the Alexandria database"}, "values": {"filled_shells": {"Mn 3d": {"electrons_per_atom": 5.8, "centre_eV": -2.64, "lower_mark_eV": -4.6, "upper_mark_eV": -0.8}, "Cu 3d": {"electrons_per_atom": 9.7, "centre_eV": -3.69, "lower_mark_eV": -4.7, "upper_mark_eV": -2.5}, "Ga 4s": {"electrons_per_atom": 1.1, "centre_eV": -7.5, "lower_mark_eV": -10.4, "upper_mark_eV": -2.6}, "Ga 4p": {"electrons_per_atom": 2.6, "centre_eV": -4.1, "lower_mark_eV": -8.1, "upper_mark_eV": -0.9}, "Al 3p": {"electrons_per_atom": 2.4, "centre_eV": -4.3, "lower_mark_eV": -9.0, "upper_mark_eV": -0.9}}, "states_at_the_fermi_level_per_eV_per_atom": 0.34, "mean_states_per_eV_per_atom_in_ranges_from_the_fermi_level": {"−1.5 to 0 eV": 0.46, "−0.3 to 0 eV": 0.38, "0 to 0.3 eV": 0.33, "0 to 1.5 eV": 0.36}, "shares_at_the_fermi_level_percent": {"Mn 3d": 49, "Ga 4p": 16, "Al 3p": 15, "Cu 3d": 7, "Ga 4s": 2, "the rest": 11}, "states_at_the_fermi_level_per_eV_per_atom_of_its_element": {"Mn 3d": 0.66, "Cu 3d": 0.091, "Ga 4s": 0.026, "Ga 4p": 0.21, "Al 3p": 0.21}}, "ground_state": {"method": "r²SCAN", "program": "our DFT code", "energy_above_hull_meV_per_atom": 18, "magnetic_order": "ferromagnetic"}, "notes_on_the_results": {"notes": ["Within 1.5 eV of the Fermi level the density of states, per eV and atom and averaged over about 0.1 eV, is highest (0.59) at the upper end of that range. Within 1.5 eV of the Fermi level it is lowest (0.28) at +0.70 eV."]}, "run_times": {"this_property": ["Our DFT code, r²SCAN single point with density of states (4 atoms, 810 k-points, 5,202-point k-mesh for the density of states, spin-polarised): 21 s on 16 vCPUs (AMD EPYC)."]}}